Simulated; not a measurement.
{"formula": "Mn2VO3(PO4)", "space_group": "Cm", "property": "magnetic ground state among collinear orders", "method": {"name": "r²SCAN+U (U = 1.7 eV on Mn and 1 eV on V)", "program": "dft", "known_error": "On oxides and halides with a U in our tests, it told rightly whether a magnet has a net moment or is an antiferromagnet in 158 of 184, missed measured ordered moments by 0.3 μB on average, and gave an order to 10 of 11 that really have none. Its competing phases and elements may have used one too. Put on one zero, their energies agreed within 0.13 meV per atom in nine of ten, but about one magnetic run in fifty ended in another state."}, "notes": ["The moments are spins alone, and a site's is that within a sphere whose radius is about 0.4 of its atom's shortest bond.", "A label such as O3 counts that element's sites, in the structure's order.", "In our tests on oxides of divalent Mn or Ni, the gap in r²SCAN with a U was mostly too narrow, by up to 1.8 eV."], "caution": "Some of these results are doubtful; see the notes after them.", "values": {"magnetic_order": "ferromagnetic", "kind_of_order_is_decided_in_this_method": true, "net_moment_μB_per_formula_unit": 10.0, "magnetisation_T": 0.88, "site_moments_μB": {"Mn": 4.13, "V": 0.24, "O3": 0.04, "O4": 0.03}, "list_of_orders": [{"order": "parallel spins", "energy_meV_per_magnetic_atom": 0}, {"order": "spins opposed in none of the Mn–Mn pairs at 3.32 Å, none at 3.44 Å and half at 4.78 Å", "energy_meV_per_magnetic_atom": 1.2}, {"order": "spins opposed in none of the Mn–Mn pairs at 3.32 Å, none at 3.44 Å and all at 4.78 Å", "energy_meV_per_magnetic_atom": 2.4}, {"order": "spins opposed in all of the Mn–Mn pairs at 3.32 Å, none at 3.44 Å and all at 4.78 Å", "energy_meV_per_magnetic_atom": 6.1}]}, "structure": {"cell": {"a": 6.581, "b": 8.641, "c": 4.781, "beta": 102.82}, "sites": [["Mn", "4b", 0, 0.1919, 0], ["V", "2a", 0.2712, 0, 0.5934], ["P", "2a", 0.7306, 0, 0.4071], ["O", "2a", 0.1245, 0, 0.2522], ["O", "2a", 0.5298, 0, 0.5276], ["O", "2a", 0.9106, 0, 0.6767], ["O", "4b", 0.2325, 0.3537, 0.2259], ["O", "4b", 0.2649, 0.1647, 0.7868]], "relaxed_in": "r²SCAN+U (U = 1.7 eV on Mn and 1 eV on V)", "starting_structure": "a calculated one from the Materials Project"}, "ground_state": {"method": "r²SCAN+U", "program": "dft", "energy_above_hull_meV_per_atom": 0}, "notes_on_the_results": {"notes": ["By their coarse meshes of k-points, the list's energies can be several meV off.", "This is the lowest state found from ten collinear starts. The list's distances and energies, per Mn, are from rougher runs with fewer k-points, on the structure relaxed from parallel spins. With the full k-points, and relaxed only where that promised a gain, the best other state of short period lies 2.4 meV per Mn higher. An order that turns over less often, as with two layers up and two down, lies closer to parallel spins, at +1.2 meV per Mn with the full k-points, but isn't counted as the best other state. The list leaves out further states, from +7.2 up."]}}